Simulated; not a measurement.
{"formula": "FeRh5", "space_group": "C2/m", "property": "plasma frequency and Fermi velocity", "method": {"name": "r²SCAN", "program": "The DFT code and BoltzTraP2 26.3.1", "known_error": "In our tests on 28 metals, its plasma frequencies missed the measured ones by 13% in the median and were mostly too high, most of all in the magnets Fe and FeSn, at 1.7 and 2.6 times the measured."}, "notes": ["BoltzTraP2 interpolated the bands from 7626 irreducible k-points. The sums over the Fermi surface are at 300 K, without spin–orbit coupling. The plasma frequency is Drude's, unscreened. All electrons are taken to have one mean free path λ, which isn't calculated. Correlations that make electrons heavier are left out.", "These are the figures of the magnetic order that is given, and can change much with that order.", "The remaining notes are on the crystal's structure and ground state.", "r²SCAN puts the magnetic metals Cr, Fe and Co too low in energy beside many of their compounds, so one that has been made can seem unstable, most of all where that element is among its competing phases.", "r²SCAN can give a metal moments that are too large, or that the real one lacks, and can choose the wrong order."], "structure": {"cell": {"a": 13.824, "b": 2.695, "c": 4.609, "beta": 108.7}, "sites": [["Fe", "2a", 0, 0, 0], ["Rh", "2d", 0, 0.5, 0.5], ["Rh", "4i", 0.1656, 0, 0.5028], ["Rh", "4i", 0.337, 0, 0.9976]], "relaxed_in": "r²SCAN", "starting_structure": "a calculated one from the Alexandria database"}, "values": {"plasma_frequency_eV": 5.56, "rms_fermi_velocity_1e5_m_per_s": 3.94, "resistivity_times_mean_free_path_1e-16_ohm_m2": 7.0, "lowest_plasma_frequency_eV": 4.21, "highest_plasma_frequency_eV": 7.08, "resistivity_times_mean_free_path_along_best_axis_1e-16_ohm_m2": 4.75, "resistivity_times_mean_free_path_along_worst_axis_1e-16_ohm_m2": 10.2}, "ground_state": {"method": "r²SCAN", "program": "dft", "energy_above_hull_meV_per_atom": 22, "magnetic_order": "antiferromagnetic"}, "notes_on_the_results": {"notes": ["The plasma frequency is 7.08 eV along b, 4.98 at 24° from c and 4.21 at 24° from [101], with a root mean square of 5.56. On their own k-mesh, these sums have 1.03 states per eV and atom at the Fermi level.", "The resistivity times λ is 4.75 × 10⁻¹⁶ Ω m² along b, 8.35 at 26° from c and 10.2 at 25° from [101], with a harmonic mean of 7.00."]}, "run_times": {"this_property": ["r²SCAN single point with band energies, 37 runs (12 atoms, 540 k-points, spin-polarised): from 23 s (bands at 337 k-points) to 1.9 min (bands at 340 k-points) on 16 vCPUs, summing to 33 min.", "BoltzTraP2, band interpolation and Boltzmann transport, 4 runs (12 atoms, 36 bands): from 7 s (138 irreducible k-points) to 46 s (2,378 irreducible k-points) on 4 vCPUs (AMD EPYC), summing to 77 s.", "BoltzTraP2, band interpolation and Boltzmann transport (12 atoms, 36 bands, 7,626 irreducible k-points): 2.6 min on 32 vCPUs (Intel Xeon).", "Together these used 10 vCPU-hours."]}}